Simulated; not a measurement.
{"formula": "Mn", "space_group": "C2/m", "property": "magnetic ground state among collinear orders", "method": {"name": "r²SCAN", "program": "dft", "known_error": "On metals of V to Ni other than oxides and halides in our tests, it told rightly whether a magnet has a net moment or is an antiferromagnet in 82 of 96, made strong magnets' net moments 14% too large on average, and gave moments to 13 of 22 that have no magnetic order. Its competing phases and elements may have used any of our builds. Put on one zero, their energies agreed within 0.13 meV per atom in nine of ten, but about one magnetic run in fifty ended in another state."}, "notes": ["The moments are spins alone, and a site's is that within a sphere whose radius is about 0.4 of its atom's shortest bond.", "A label such as Mn1 counts that element's sites, in the structure's order.", "Plain r²SCAN's moments in the antiferromagnetic metals that we tested were about right where the measured ones are large, but 1 to 2 μB too high where those are about 2 μB or less. Plain r²SCAN also gives moments, small or large, to many metals that have no magnetic order.", "r²SCAN's large moments on Mn made several metals' volumes over 5% too large in our tests."], "caution": "Some of these results are doubtful; see the notes after them.", "structure": {"cell": {"a": 4.599, "b": 2.877, "c": 6.891, "beta": 104.79}, "sites": [["Mn", "2a", 0, 0, 0], ["Mn", "4i", 0.2631, 0, 0.6663]], "relaxed_in": "r²SCAN", "starting_structure": "a calculated one from the Alexandria database"}, "values": {"magnetic_order": "antiferromagnetic", "kind_of_order_is_decided_in_this_method": true, "net_moment_μB_per_formula_unit": 0.0, "site_moments_μB": {"Mn1": [3.76, -3.76], "Mn2": [3.79, -3.79]}, "list_of_orders": [{"order": "the ground state's order (spins opposed in 2/3 of the Mn1–Mn2 pairs at 2.68 Å and 2/3 of the Mn2–Mn2 pairs at 2.71 Å)", "energy_meV_per_magnetic_atom": -109}, {"order": "spins opposed in 2/3 of the Mn1–Mn2 pairs at 2.68 Å and 1/3 of the Mn2–Mn2 pairs at 2.71 Å", "energy_meV_per_magnetic_atom": -40}, {"order": "spins opposed in all of the Mn1–Mn2 pairs at 2.68 Å and all of the Mn2–Mn2 pairs at 2.71 Å", "energy_meV_per_magnetic_atom": -8.0}, {"order": "spins opposed in all of the Mn1–Mn2 pairs at 2.68 Å and none of the Mn2–Mn2 pairs at 2.71 Å", "energy_meV_per_magnetic_atom": 0}]}, "ground_state": {"method": "r²SCAN", "program": "dft", "energy_above_hull_meV_per_atom": 8}, "notes_on_the_results": {"notes": ["By their coarse meshes of k-points, the list's energies can be several meV off.", "The crystal's relaxation began in space group R-3m with 3 atoms in the primitive cell, and didn't keep that symmetry.", "Another structure of this formula, in space group Im-3m, lies 8 meV per atom below the crystal.", "Spins are opposed in all of the Mn2–Mn2 pairs at 2.68 Å and in all of the Mn1–Mn2 pairs at 2.70 Å. The spins form alternating (010) layers, 1.4 Å apart.", "This is the lowest state found from ten collinear starts. The list's distances and energies, per Mn, are from rougher runs with fewer k-points, on the structure relaxed from parallel spins. With the two compared states relaxed and with the full k-points, this state lies 145 meV per Mn below the state that parallel spins led to. Some spins of a parallel start turned over by themselves, so there is no relaxed parallel state to compare with. The list leaves out further states, from +33 up."]}}